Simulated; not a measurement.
{"fragment": "Ni(iPr-amd)2", "formula": "NiC16H34N4", "covered_by": "CH3CH(CH2)CH3*, 3 in the cell, or 1.8 a nm²", "abbreviations": {"CH3CH(CH2)CH3": "isobutyl, C4H9", "iPr-amd": "N,N'-diisopropylacetamidinate, C8H17N2"}, "face": "NiAl(110)", "about": "Part of a network of reactions for the thermal atomic layer deposition of NiAl on itself. The slab was cut from the crystal at rev-vdW-DF2's lattice (a = 2.881 Å), and is 6.2 Å thick, with its lowest 50% of atoms held and Al and Ni outermost. In rev-vdW-DF2 it had the lowest surface energy of 8 endings of 5 low-index faces that aren't polar, each in its smallest cell, at chemical potentials midway between those of the film's equilibria with its two neighbouring solids. In rev-vdW-DF2's tests of this slab with Cl, CO and an adatom, a finer k-mesh than the energies' moved an energy of adsorption by up to 0.02 eV (1.2%), a wider cell (where the site was the same) by 0.01 eV (1.1%), and more held layers by 0.04 eV (2.9%), where the percentages are of those energies' mean size.", "method": "Plane-wave PAW DFT in our DFT code. rev-vdW-DF2 made the structures and vibrations, from starts that learned potentials proposed, and r²SCAN+rVV10, optB88-vdW and RPBE are single points on those structures. optB88-vdW is close kin to rev-vdW-DF2, so their agreement shows little. RPBE has no dispersion, so it binds large fragments too weakly, to the slab and to each other. A star marks what is adsorbed. Energies are electronic, with no zero-point energy unless they say so. PET-MAD ran with D3 dispersion. The slab is Al56Ni56, with its lowest 56 atoms held, in a cell of 1.64 nm² by 27.5 Å, with a dipole correction. Its k-mesh is 2×2 shifted for structures and 3×3 for energies, which are extrapolated from a Gaussian smearing of 0.2 eV. Each energy had a search for lower electronic states. rev-vdW-DF2's also tested for a magnet, and the other methods have spin only where it found one. In a bond or a structure the slab's atoms are marked (s) and the layer's (l), and z is from the slab's highest atom under the layer alone. Atoms count as bonded within 1.22 times the sum of their covalent radii plus 0.1 Å, and hollows of different stacking aren't told apart. Wavenumbers are with the slab held still, so by the reduced mass the stretch of a bond to one of its atoms is too low, by up to about half where that atom is much the lighter. The layer is held still too, so the stretch of a heavy atom's bond to one of its light atoms can be several times too low. The layer's copies are spectators, and whatever the equation names is added to them. Every structure has that same count, which stay whole on the slab but are arranged anew, and its energy is taken against the layer alone, as its own search arranged it, which needn't be the lowest way. What is added can squeeze the spectators into the rest of a small cell, which can cost more than on a wide face at this coverage. Only a metal atom that is added, bare or in a complex, may bond to spectators, and not if one of its ligands is their like. Any other bond to one counts as another species, and so as another step. Whether such a layer would form, or last at a process's temperature, isn't tested here.", "the_layer_alone_in_rev-vdW-DF2": {"copies_by_their_bonds": {"C to 1 Al": 2, "C to 1 Al and 1 Ni": 1}}, "known_errors": ["Against 9 binding energies of H, O and small molecules on Ru, Rh and Ir, derived from measurements, the mean absolute error was 0.33 eV (29% of the mean size) in rev-vdW-DF2, 0.49 (43%) in r²SCAN+rVV10, 0.33 (29%) in optB88-vdW and 0.29 (25%) in RPBE. In rev-vdW-DF2, all of them were too strong. RPBE's error is mostly that of NH₃ and two alkanes, which it binds too weakly or not at all. In rev-vdW-DF2, 7 differences between them of over 0.2 eV (0.61 on average) were 25% off, and 100% had the right sign. So rev-vdW-DF2 missed our pass mark (0.2 eV and 25%, with differences under 50% off and 85% right in sign). Trends between faces are barely tested. No measured case had a halogen, a precursor or a large ligand, or was on Mo or a compound.", "In all 26 whole reactions that were checked against tabulated enthalpies (of metal halides, carbonyls and RuO₄), all four methods put the way from the gaseous precursor to the film too far uphill, by a mean 1.6 to 1.9 eV a molecule (47% to 57% of the mean size). Their spread doesn't show this error, and how it's shared among the steps is unknown.", "That check is of clean faces. Among spectators only two values were checked, water's binding among O on Ru and CO's barrier to burning among O on Rh (with 0.44 of a layer, against the measured 0.5), and the mean absolute error was 0.18 eV (20% of the mean size) in rev-vdW-DF2, 0.33 (37%) in r²SCAN+rVV10, 0.18 (21%) in optB88-vdW and 0.27 (30%) in RPBE. These are too few for a pass.", "A lower arrangement may exist. A fragment that is no step's reactant has seldom had such a start.", "Of 161 random states and tops on covered faces, a search twice as long from another seed found one lower by over 0.1 eV for 29 (18%), by 1.12 eV at most, and only a higher one for 25. It found one for 1 of the 2 that had none.", "In 14 random cases with no spin in the narrower cells, VASP's r²SCAN+rVV10 gave the saddles' heights over their two ends within 0.008 eV of this program's on average (1.0% of their mean size), and 0.04 eV at worst."], "search": "The learned potential PET-MAD relaxed 56 starts, and then 32 changes to the lowest. The starts brought the free molecule down onto the layer or into a hole in it, or took its poses from the clean face, so a lower form may lie behind a barrier. One more had DFT's state on the clean face, held while the spectators settled. Another learned potential relaxed the lowest again. DFT relaxed 5 of the proposed structures.", "reaction": "Ni(iPr-amd)2(g) → Ni(iPr-amd)2*", "its_energy_eV": {"covered": {"rev-vdW-DF2": -1.72, "r²SCAN+rVV10": -1.78, "optB88-vdW": -2.28, "RPBE": 2.46, "range": "4.74 eV, 230% of their mean size (0.56 eV without RPBE)", "signs": "differ, but only by RPBE's"}, "clean": {"rev-vdW-DF2": -2.07, "r²SCAN+rVV10": -2.23, "optB88-vdW": -2.36, "RPBE": 1.0}}, "rise_from_the_clean_face_eV": {"rev-vdW-DF2": 0.35, "r²SCAN+rVV10": 0.45, "optB88-vdW": 0.09, "RPBE": 1.47, "range": "1.38 eV, 234% of their mean size (0.36 eV without RPBE)", "signs": "agree"}, "in_rev-vdW-DF2": {"bonded": "Ni to 2 Al and 2 Ni; N to 1 Al (×2)", "bonded_on_the_clean_face": "Ni to 2 Al and 2 Ni; N to 1 Al (×2)", "bonds_to_the_slab_Å": {"Ni1–Al(s)": [2.69, 2.84], "Ni1–Ni(s)": [2.69, 2.69], "N7–Al(s)": [2.01], "N45–Al(s)": [1.99]}, "own_bonds_Å": {"C2–C6": 1.5, "Ni1–N7": 1.98, "C6–N7": 1.42, "N7–C8": 1.52, "C8–C10": 1.52, "C8–C14": 1.54, "C6–N18": 1.29, "N18–C19": 1.47, "C19–C21": 1.52, "C19–C25": 1.53, "C29–C33": 1.49, "Ni1–N34": 2.11, "C33–N34": 1.29, "N34–C35": 1.48, "C35–C37": 1.53, "C35–C41": 1.53, "Ni1–N45": 1.99, "C33–N45": 1.42, "N45–C46": 1.51, "C46–C48": 1.53, "C46–C52": 1.53}, "bader_charge_e": -0.81, "bader_charges_e": {"Ni1": 0.55, "C2": -0.02, "C6": 0.97, "N7": -1.24, "C8": 0.3, "C10": -0.02, "C14": 0.01, "N18": -1.12, "C19": 0.35, "C21": 0.01, "C25": 0.02, "C29": -0.0, "C33": 0.97, "N34": -1.13, "C35": 0.34, "C37": 0.02, "C41": 0.01, "N45": -1.25, "C46": 0.3, "C48": -0.01, "C52": 0.01}, "work_function_eV": {"the_layer_alone": 4.25, "with_it": 3.44}, "to_the_nearest_spectators_Å": ["H20–H(l) 1.88", "H30–H(l) 2.18", "H47–H(l) 2.33"], "structure_Å": "Ni1 0.00 0.00 2.14; C2 3.38 -2.04 3.22; H3 4.01 -2.01 2.31; H4 3.98 -1.76 4.09; H5 3.06 -3.08 3.32; C6 2.20 -1.12 3.01; N7 1.05 -1.66 2.36; C8 0.54 -2.84 3.16; H9 1.21 -3.69 2.92; C10 -0.87 -3.25 2.75; H11 -0.84 -4.04 1.99; H12 -1.43 -3.68 3.60; H13 -1.44 -2.39 2.36; C14 0.63 -2.56 4.67; H15 0.08 -3.34 5.22; H16 0.19 -1.58 4.91; H17 1.66 -2.55 5.04; N18 2.09 0.12 3.33; C19 3.21 0.78 4.03; H20 4.15 0.27 3.78; C21 3.36 2.23 3.57; H22 4.28 2.66 4.00; H23 2.51 2.84 3.90; H24 3.43 2.29 2.47; C25 3.02 0.67 5.55; H26 2.11 1.18 5.88; H27 2.97 -0.38 5.87; H28 3.88 1.14 6.06; C29 -3.28 1.85 3.35; H30 -3.17 2.44 4.27; H31 -4.14 1.19 3.48; H32 -3.49 2.54 2.52; C33 -2.03 1.10 3.05; N34 -1.66 -0.08 3.44; C35 -2.46 -0.94 4.33; H36 -1.81 -1.79 4.55; C37 -2.75 -0.27 5.68; H38 -3.13 -1.03 6.38; H39 -3.49 0.53 5.61; H40 -1.82 0.14 6.12; C41 -3.71 -1.50 3.67; H42 -3.50 -1.95 2.69; H43 -4.48 -0.74 3.53; H44 -4.14 -2.29 4.31; N45 -1.01 1.70 2.26; C46 -0.30 2.80 3.03; H47 0.66 2.90 2.50; C48 -1.02 4.15 3.00; H49 -0.34 4.93 3.38; H50 -1.92 4.16 3.62; H51 -1.30 4.43 1.97; C52 -0.04 2.42 4.49; H53 0.63 3.16 4.94; H54 0.42 1.43 4.56; H55 -0.97 2.42 5.08; Al(s) -1.20 1.79 0.29; Al(s) 1.17 -1.64 0.35; Ni(s) 1.11 0.83 -0.17; Ni(s) -1.14 -0.70 -0.20; H(l) 4.98 -0.15 2.15; H(l) -4.16 4.37 4.01; H(l) 2.35 4.48 2.25"}, "run_times": ["a search for a fragment's layers with the learned potential PET-MAD (255 atoms): 14,221 s on 16 vCPUs (Intel Xeon).", "anneals by molecular dynamics, and relaxations with a learned potential, and not DFT (151 atoms): 78 s on one shared H100.", "relaxations with a learned potential, and not DFT, 2 runs (151 to 206 atoms): 2 to 3 s each on one shared H100.", "rev-vdW-DF2 relaxation of a slab in our DFT code, 9 runs (151 to 206 atoms): 219 to 1,349 s each on 16 vCPUs (AMD EPYC, Intel Xeon).", "rev-vdW-DF2 single point on a slab in our DFT code, with a search for lower electronic states, 3 runs (151 atoms): 108 to 860 s each on 16 vCPUs (AMD EPYC, Intel Xeon).", "a search for a fragment's poses with the learned potential PET-MAD (167 atoms): 935 s on 16 vCPUs (AMD EPYC).", "a search for a fragment's poses among spectators with the learned potential PET-MAD (206 atoms): 1,797 s on 16 vCPUs (Intel Xeon).", "a search for spectators' places around a held fragment with the learned potential PET-MAD (206 atoms): 379 s on 16 vCPUs (AMD EPYC).", "r²SCAN+rVV10 single point on a slab in our DFT code, with a search for lower electronic states (151 atoms): 1,090 s on 16 vCPUs (Intel Xeon).", "optB88-vdW single point on a slab in our DFT code, with a search for lower electronic states (151 atoms): 321 s on 16 vCPUs (Intel Xeon).", "RPBE single point on a slab in our DFT code, with a search for lower electronic states (151 atoms): 81 s on 16 vCPUs (AMD EPYC).", "rev-vdW-DF2 single point on a slab in our DFT code, with a search for lower electronic states (206 atoms): 346 s on 32 vCPUs (AMD EPYC).", "rev-vdW-DF2 force constants of an adsorbate by finite differences in our DFT code, 10 runs (206 atoms): 1,258 to 4,481 s each on 16 vCPUs (AMD EPYC, Intel Xeon).", "r²SCAN+rVV10 single point on a slab in our DFT code, with a search for lower electronic states (206 atoms): 187 s on 32 vCPUs (AMD EPYC).", "optB88-vdW single point on a slab in our DFT code, with a search for lower electronic states (206 atoms): 66 s on 32 vCPUs (AMD EPYC).", "RPBE single point on a slab in our DFT code, with a search for lower electronic states (206 atoms): 50 s on 32 vCPUs (AMD EPYC)."]}